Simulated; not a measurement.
{"formula": "SrMgIr2Si", "space_group": "P4/nmm", "property": "Mössbauer parameters", "of": {"nucleus": "193Ir"}, "method": {"name": "r²SCAN", "program": "dft", "known_error": "These runs use's own PAW data, which differ from the ground state's."}, "notes": ["Spin–orbit coupling is left out, which can move the gradients at and beside Ir. In our tests it moved some heavy elements' by next to nothing, and Bi's in Bi₂Se₃ by over half."], "structure": {"origin_choice": 2, "cell": {"a": 4.197, "c": 10.661}, "sites": [["Sr", "2c", 0.25, 0.25, 0.2554], ["Mg", "2a", 0.75, 0.25, 0], ["Ir", "2b", 0.75, 0.25, 0.5], ["Ir", "2c", 0.25, 0.25, 0.8372], ["Si", "2c", 0.25, 0.25, 0.6133]], "relaxed_in": "r²SCAN", "starting_structure": "a guess, made by putting other elements into another crystal's structure, and relaxing or resizing it with learned potentials"}, "values": {"sites": {"Ir1": {"isomer_shift_mm_per_s": -0.02, "quadrupole_splitting_mm_per_s": 2.67, "Vzz_1e21_V_per_m2": 17.3, "asymmetry": 0, "Vzz_axis": "along c"}, "Ir2": {"isomer_shift_mm_per_s": 1.8, "quadrupole_splitting_mm_per_s": -4.09, "Vzz_1e21_V_per_m2": -26.5, "asymmetry": 0, "Vzz_axis": "along c (towards a neighbouring Si)"}}, "mean_isomer_shift_mm_per_s": 0.89}, "ground_state": {"method": "r²SCAN", "program": "dft", "energy_above_hull_meV_per_atom": 0, "magnetic_order": "none"}, "notes_on_the_results": {"notes": ["The parameters are for atoms at rest. Velocities are for the γ ray of 73 keV. The splitting has the sign of eQVzz, for the ground level's tabulated quadrupole moment Q of +751 mb (Stone, IAEA, INDC(NDS)-0833, 2021). A site's number counts its element's sites in the structure's order.", "By Löwdin's projections in the DFT code, Ir1's d orbitals hold 8.13 electrons, and dxy + dx²−y² − (dxz + dyz)/2 − dz² is −0.27, with z along the axis of Vzz; Ir2's d orbitals hold 8.56 electrons, and dxy + dx²−y² − (dxz + dyz)/2 − dz² is +0.20, with z along the axis of Vzz. These counts move charge from anions to cations, so they compare only between sites with like neighbours, and to about 0.03 electron. A positive imbalance makes Vzz more positive, but uneven p orbitals, which aren't counted, often outweigh it.", "The isomer shift is against Ir metal, from the density at the nucleus by a straight line that is fitted to the measured shifts of 7 sites. So few sites make the known error itself unsure, and five of them are complex ions, which we calculated in salts of our own choice."]}, "run_times": {"this_property": ["r²SCAN single point with electric field gradients (10 atoms, 2,250 k-points): 88 s on 4 vCPUs (Intel Xeon).", "r²SCAN single point with electric field gradients on a coarser k-mesh as a check (10 atoms, 968 k-points): 65 s on 4 vCPUs (Intel Xeon).", "r²SCAN single point (10 atoms, 486 k-points): 19 s on 4 vCPUs (AMD EPYC).", "Together these used 11 vCPU-minutes."]}}